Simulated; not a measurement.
{"formula": "Sn3N4", "space_group": "Fd-3m", "property": "the elastic constants, and the bulk, shear and Young's moduli", "method": {"name": "small strains, starting from the crystal as relaxed in PBEsol", "program": "our DFT code", "run_in": "PBEsol", "as_run": ["Our DFT code strained the relaxed crystal, in PBEsol."], "in_general": "The cell is strained slightly along each independent direction, its atoms are relaxed, and the elastic constants are read from the stresses, in the ground state's own method and magnetic order. The moduli are Hill's means for a dense polycrystal at 0 K. They say how a perfect crystal gives at first, and nothing of when it yields or breaks. Our DFT code, VASP or ABINIT gives the forces and stresses, and our own scripts fit the constants to them. Outside our DFT code they also relax the atoms, and they correct VASP's stress for its cutoff."}, "notes": ["Our DFT code strained the relaxed crystal, in PBEsol."], "structure": {"origin_choice": 2, "cell": {"a": 9.041}, "sites": [["Sn", "8a", 0.125, 0.125, 0.125], ["Sn", "16d", 0.5, 0.5, 0.5], ["N", "32e", 0.2589, 0.2589, 0.2589]], "relaxed_in": "PBEsol", "starting_structure": "a calculated one from the Materials Project"}, "values": {"bulk_modulus_in_GPa": 177, "shear_modulus_in_GPa": 99, "Young's_modulus_in_GPa": 249}, "notes_on_the_results": {"notes": ["Elastic constants in GPa (atoms relaxed under strains of about 1%): C₁₁ = 264, C₁₂ = 134, C₄₄ = 130.", "A polycrystal, by Hill's mean: bulk modulus 177 GPa, shear modulus 98.5 GPa, Young's modulus 249 GPa, Poisson's ratio 0.27."]}, "run_times": {"this_calculation": ["Our DFT code, PBEsol relaxation in a fixed cell for the elastic constants, 2 runs (14 atoms, 11×11×11 k-mesh, 4 steps): 20 to 58 s each on 16 vCPUs."]}}